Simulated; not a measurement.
{"formula": "K3ZrS3", "space_group": "C2/m", "property": "relaxed structure and formation energy", "method": {"name": "r²SCAN+rVV10", "program": "dft"}, "notes": ["The hull is built from a list of measured and predicted phases of these elements, in the same method. Most of those were relaxed by a learned potential and then loosely by DFT, which in a few left the potential's cell as it was.", "In our tests the cohesive energies of 22 transition metals missed by 0.4 eV per atom on average, and a compound carries its elements' errors in proportion.", "A label such as K1 counts that element's sites, in the structure's order.", "The formation energy is relative to bcc K, ω-Zr (lower in r²SCAN+rVV10 than its usual form) and orthorhombic S₈.", "Our list of phases has no other structure of this formula, so none was compared."], "caution": "Some of these results are doubtful; see the notes after them.", "values": {"formation_energy_eV_per_atom": -1.52, "energy_above_hull_meV_per_atom": 56, "cohesive_energy_eV_per_atom": 4.09, "band_gap_eV": 0.57, "gap_is_direct": false, "least_direct_gap_eV": 0.8, "density_g_per_cm3": 2.4, "volume_Å3_per_atom": 30.16, "magnetic_order": "none", "dimensions_of_bonding": 3, "is_polar": false, "nearest_neighbours_Å": {"Zr–S": 2.42, "K–S": 2.97}, "neighbours": {"K1": "6 S (2 at 3.15, 2 at 3.23 and 2 at 3.39 Å) [KS₆ octahedron, angles 73 to 101°]", "K2": "6 S (2 at 3.18, 2 at 3.34 and 2 at 3.92 Å) and 2 Zr at 3.80 Å [2 more S at 4.63 Å]", "K3": "5 S (1 at 2.97, 2 at 3.29 and 2 at 3.39 Å) and 1 K at 3.18 Å", "Zr": "4 S (2 at 2.42, 1 at 2.48 and 1 at 2.52 Å) and 1 Zr at 3.25 Å [ZrS₄ tetrahedron, angles 99 to 116°]", "S1": "2 Zr at 2.48 and 2.52 Å (81° apart) and 5 K (1 at 2.97, 2 at 3.23 and 2 at 3.92 Å)", "S2": "1 Zr at 2.42 Å and 6 K at 3.15 to 3.39 Å"}, "lowest_mixture_of_other_formulas": [{"formula": "K4ZrS4", "space_group": "P-1", "share_of_atoms": 0.643, "formation_energy_eV_per_atom": -1.605, "structure_is_by_analogy": true}, {"formula": "K2S", "space_group": "Fm-3m", "share_of_atoms": 0.214, "formation_energy_eV_per_atom": -1.27, "structure_is_from": "the Materials Project"}, {"formula": "ZrS", "space_group": "P-6m2", "share_of_atoms": 0.143, "formation_energy_eV_per_atom": -1.906, "structure_is_by_analogy": true}], "energy_above_that_mixture_meV_per_atom": 56}, "structure": {"cell": {"a": 8.619, "b": 13.035, "c": 7.673, "beta": 101.61}, "sites": [["K", "4g", 0, 0.1722, 0], ["K", "4h", 0, 0.2635, 0.5], ["K", "4i", 0.3889, 0, 0.1425], ["Zr", "4i", 0.1697, 0, 0.6381], ["S", "4i", 0.1027, 0, 0.3034], ["S", "8j", 0.1993, 0.348, 0.2232]], "relaxed_in": "r²SCAN+rVV10", "before_relaxation": {"source": "a guess, made by putting other elements into a known structure and scaling its cell", "space_group": "C2/m", "cell": {"a": 8.778, "b": 13.259, "c": 7.726, "beta": 101.28}, "sites": [["K", "4g", 0, 0.173, 0], ["K", "4h", 0, 0.2639, 0.5], ["K", "4i", 0.3884, 0, 0.155], ["Zr", "4i", 0.1735, 0, 0.6402], ["S", "4i", 0.0963, 0, 0.3101], ["S", "8j", 0.2006, 0.3516, 0.2228]]}}, "notes_on_the_results": {"notes": ["DFT reaches this structure both by itself and after a learned potential has taken the relaxation's first steps. No distortion of lower symmetry was looked for, except any that an order of spins or orbitals brings, so the crystal may be unstable against one.", "With a gap as narrow as this crystal's, r²SCAN+rVV10 can put the wrong valley lowest, as it does in Ge.", "Through its 4 S, Zr shares an edge with 1 Zr. That count leaves out K.", "No moments survive from a start with parallel spins.", "The band gap is indirect, from the zone-boundary point k = (0.5, 0.5, 0) to Γ. The least direct gap lies at a point near k = (0.12, 0, 0.03). Here k is in the reciprocal axes of the conventional cell.", "At its size, the gap in r²SCAN+rVV10 is typically 20 to 40% too narrow, by our tests, and can be under half the real one."], "on_the_method": {"known_error": "On compounds with a large volume per atom in our tests, it missed measured formation enthalpies by 0.06 eV per atom and volumes by 1.7% on average. Its competing phases and elements may have used any of our builds. Put on one zero, their energies agreed within 0.13 meV per atom in nine of ten, but about one magnetic run in fifty ended in another state."}}, "run_times": {"relaxation_and_ground_state": ["The learned potential PET-MAD, first guess at the structure, which DFT may not use (14 atoms): 12 s on 4 vCPUs (Intel Xeon).", "r²SCAN+rVV10 single point, 2 runs (14 atoms, 3×3×3 k-mesh, spin-polarised): 24 to 26 s each on 4 vCPUs (Intel Xeon).", "r²SCAN+rVV10 single point, 3 runs (14 atoms): from 5 s to 14 s (both of those: 128 k-points) on 16 vCPUs, summing to 29 s.", "r²SCAN+rVV10 relaxation, 2 runs (14 atoms): 17 s (3×3×3 k-mesh, 5 steps) and 19 s (48 k-points, 7 steps) on 16 vCPUs (Intel Xeon).", "r²SCAN+rVV10 single point with band energies, 2 runs (14 atoms, 60 k-points): 5 s (bands at 34 k-points) and 6 s (bands at 95 k-points) on 16 vCPUs (AMD EPYC).", "Together these used 24 vCPU-minutes."]}}